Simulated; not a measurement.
{"material": "Pt₃Sn(111) on SnO₂(110) (rutile structure)", "family": "metal films on oxides and halides", "design": {"metal": "Pt3Sn(111)", "substrate": "SnO2(110)"}, "interface": "Pt₃Sn(111) on SnO₂(110) (rutile structure)", "metal_structure": "L1₂", "model": "A clean film on a clean face, at 0 K. It is strained to a common cell with at least six of its atoms to a layer, and never to a smaller one or a multiple of that, even where the two lattices match, so it usually meets the face at many different sites. The work of adhesion is the work to part them, or twice the metal's surface energy if that is less. The contact angle follows from it by the Young–Dupré equation.", "method": "r²SCAN+rVV10 with PAW at 450 eV, in the DFT code. The learned potential PET-MAD searched for the face's reconstruction and the film's placing, and DFT relaxed the lowest that it found, with the ceramic's lower half held and the film's outer layers rigid. There is no dipole correction. Each material's crystal and surface energy, and an insulator's band edges, were calculated once beforehand, and aren't among this design's timed runs.", "check_against_measurements": {"summary": "The work of adhesion was compared with published wetting, mostly read at second hand (Harding 1970, Ogino 1973, Li 1992, Gladkikh 2015, and others). Nearly all is of liquid drops, whose works were divided by 0.78, the median ratio of the liquids' measured tensions to the calculated surface energies. On 46 pairs, changes were 0.73 J/m² off, against 0.84 for predicting none, but changes of substrate alone were no better than predicting none, and Fe, Co and Ni on silica came out about 1 J/m² too low. So the least change is supported only for a change of metal. A single contact angle, fitted to all pairs, does better, at 0.60. Pairs that reacted in the laboratory were left out, though some are allowed here, such as Ti on MgO. The angle was not scored, and the height and the barrier are unchecked. Three pairs that were found later, on Y₂O₃ and BaTiO₃, were missed by 0.4 to 0.6 J/m², and leave those figures nearly as they are. Only 16 of the listed crystals were compared, so the rest are unchecked, as are films of Sb, Bi and compounds.", "properties": {"work of adhesion": {"bar": "missed, with an error in a change of 0.73 J/m² where at most 0.45 was allowed, and 73% of signs right where 80% were needed", "least_change_taken_as_resolved": "0.8 J/m²"}}, "failed": {"a work of adhesion's change between two substrates": "an error in a change of 0.68 J/m², against a bar of 0.45 and 0.60 for predicting no change"}}, "known_limit": "The work to part is the strained film's, while the metal's surface energy is the unstrained one. The contact angle, the cap on the work of adhesion and any interface energy therefore mix the two, and may be biased where the strain changes the film's area by over 5%, as it does in this cell. The size of that bias wasn't calculated.", "warnings": ["A barrier below about 1 eV may be no barrier at all, since r²SCAN's Fermi level stops near its own conduction edge, which lies up to 0.8 eV below HSE06's.", "The film is perfectly ordered, and none of its elements is let gather at a face. Its contact angle is only formal."], "work_of_adhesion_J_per_m2": 1.39, "work_to_part_J_per_m2": 1.39, "work_to_part_before_sides_relax_J_per_m2": 2.26, "work_to_part_by_PET_MAD_J_per_m2": 0.75, "given_back_as_sides_relax_J_per_m2": {"film": 0.32, "ceramic": 0.55}, "contact_angle_degrees": 101, "metal_surface_energy_J_per_m2": 1.71, "ceramic_surface_energy_mean_of_both_faces_J_per_m2": 1.61, "first_layer_above_highest_ceramic_atom_angstrom": 1.91, "first_layer_to_nearest_ceramic_atom": {"Pt–O": {"least_angstrom": 2.05, "mean_angstrom": 2.88, "film_atoms": 15, "film_atoms_near_the_least": 4, "near_means_within_angstrom": 0.35}, "Pt–Sn": {"least_angstrom": 2.76, "mean_angstrom": 3.4, "film_atoms": 15, "film_atoms_near_the_least": 5, "near_means_within_angstrom": 0.35}, "Sn–O": {"least_angstrom": 2.09, "mean_angstrom": 2.83, "film_atoms": 5, "film_atoms_near_the_least": 2, "near_means_within_angstrom": 0.35}, "Sn–Sn": {"least_angstrom": 3.34, "mean_angstrom": 3.55, "film_atoms": 5, "film_atoms_near_the_least": 3, "near_means_within_angstrom": 0.35}}, "in_the_top_angstrom_of_a_cell_of_the_bare_face": "1 O", "area_angstrom2": 128.8, "film_principal_strains": [-0.0081, -0.0676], "angle_as_laid_between_film_shortest_in_plane_bond_and_face_shortest_repeat_degrees": 14.7, "k_mesh": [3, 2, 1], "electron_barrier_with_HSE06_edges_eV": 0.2, "ceramic_HSE06_gap_on_its_mesh_eV": 2.92, "barrier_range_over_the_middle_atoms_eV": 1.36, "barrier_definition": "The bulk's HSE06 conduction edge, lined up on the electrostatic potential at the slab's middle atoms, less the slab's r²SCAN+rVV10 Fermi level. The range is the span of those atoms' line-ups. That span is between single sites of a thin, relaxed slab, and isn't the mean's error. In 173 test designs the innermost atoms alone moved the mean by at most about 0.25 eV.", "bulk_HSE06_and_r2SCAN_edges_seconds_on_16_CPUs": 33, "crystals": ["Pt₃Sn is indexed in Pm-3m, with a = 4.010 Å, as DFT relaxed it. It started from the Crystallography Open Database's entry 1523555, which PET-MAD relaxed first."], "structure_relaxed_by_PET_MAD": {"cell_angstrom": [[-6.712, 6.395, 0.0], [-6.712, -12.79, 0.0], [0.0, 0.0, 29.506]], "elements": ["O", "O", "O", "O", "O", "O", "Sn", "Sn", "Sn", "Sn", "Sn", "Sn", "Sn", "Sn", "Sn", "Sn", "Sn", "Sn", "O", "O", "O", "O", "O", "O", "O", "O", "O", "O", "O", "O", "O", "O", "O", "O", "O", "O", "O", "O", "O", "O", "O", "O", "Sn", "Sn", "Sn", "Sn", "Sn", "Sn", "Sn", "Sn", "Sn", "Sn", "Sn", "Sn", "O", "O", "O", "O", "O", "O", "O", "O", "O", "O", "O", "O", "O", "O", "O", "O", "O", "O", "O", "O", "O", "O", "O", "O", "Sn", "Sn", "Sn", "Sn", "Sn", "Sn", "Sn", "Sn", "Sn", "Sn", "Sn", "Sn", "O", "O", "O", "O", "O", "O", "O", "O", "O", "O", "O", "O", "O", "O", "O", "O", "O", "O", "Pt", "Pt", "Pt", "Pt", "Pt", "Pt", "Pt", "Pt", "Pt", "Pt", "Pt", "Pt", "Pt", "Pt", "Pt", "Sn", "Sn", "Sn", "Sn", "Sn", "Pt", "Pt", "Pt", "Pt", "Pt", "Pt", "Pt", "Pt", "Pt", "Pt", "Pt", "Pt", "Pt", "Pt", "Pt", "Sn", "Sn", "Sn", "Sn", "Sn", "Pt", "Pt", "Pt", "Pt", "Pt", "Pt", "Pt", "Pt", "Pt", "Pt", "Pt", "Pt", "Pt", "Pt", "Pt", "Sn", "Sn", "Sn", "Sn", "Sn", "Pt", "Pt", "Pt", "Pt", "Pt", "Pt", "Pt", "Pt", "Pt", "Pt", "Pt", "Pt", "Pt", "Pt", "Pt", "Sn", "Sn", "Sn", "Sn", "Sn"], "positions_angstrom": [[-3.357, 3.197, 5.5], [-10.069, -6.395, 5.5], [-10.069, -3.197, 5.5], [-3.357, -0.0, 5.5], [-3.357, -6.395, 5.5], [-3.357, -3.197, 5.5], [-6.712, -9.592, 6.886], [-6.712, -6.395, 6.886], [-6.712, -3.198, 6.886], [-0.0, -0.0, 6.886], [-6.712, -0.0, 6.886], [-6.712, 3.197, 6.886], [-10.068, -7.994, 6.672], [-10.068, -4.796, 6.672], [-10.068, -1.599, 6.672], [-3.356, 1.599, 6.672], [-3.356, -4.796, 6.672], [-3.356, -1.599, 6.672], [-5.468, 4.796, 6.657], [-12.18, -4.796, 6.657], [-5.468, -7.994, 6.657], [-5.468, 1.598, 6.657], [-5.468, -4.796, 6.657], [-5.468, -1.599, 6.657], [-7.956, -7.994, 6.657], [-7.956, -4.796, 6.657], [-7.956, -1.599, 6.657], [-7.956, -11.191, 6.657], [-7.956, 1.598, 6.657], [-1.244, -1.599, 6.657], [-10.067, -9.592, 8.12], [-10.067, -6.395, 8.12], [-10.067, -3.198, 8.12], [-3.355, -0.0, 8.12], [-10.067, -0.0, 8.12], [-3.355, -3.198, 8.12], [-6.712, -9.592, 8.879], [-6.712, -6.395, 8.879], [-6.712, -3.197, 8.879], [-0.0, -0.0, 8.879], [-6.712, -0.0, 8.879], [-6.712, 3.197, 8.879], [-3.356, 3.197, 10.178], [-10.068, -6.395, 10.178], [-10.068, -3.197, 10.178], [-3.356, 0.0, 10.178], [-3.356, -6.395, 10.178], [-3.356, -3.197, 10.178], [-6.712, -7.994, 10.178], [-6.712, -4.796, 10.178], [-6.712, -1.599, 10.178], [-6.712, -11.191, 10.178], [-6.712, 1.599, 10.178], [-6.712, 4.796, 10.178], [-8.764, -7.994, 10.178], [-8.764, -4.796, 10.178], [-8.764, -1.599, 10.178], [-2.052, 1.599, 10.178], [-8.764, 1.599, 10.178], [-2.052, -1.599, 10.178], [-11.371, -7.994, 10.178], [-11.371, -4.796, 10.178], [-4.66, -7.994, 10.178], [-4.66, 1.599, 10.178], [-4.66, -4.796, 10.178], [-4.66, -1.599, 10.178], [-6.724, -9.604, 11.556], [-6.71, -6.407, 11.524], [-6.719, -3.196, 11.516], [0.002, -0.0, 11.435], [-6.713, 0.015, 11.519], [-6.701, 3.207, 11.554], [-3.348, 3.192, 12.227], [-10.064, -6.379, 12.233], [-10.12, -3.248, 12.223], [-3.352, -0.007, 12.231], [-3.358, -6.393, 12.195], [-3.287, -3.138, 12.222], [-6.755, -9.612, 13.694], [-6.638, -6.366, 13.614], [-6.714, -3.19, 13.625], [0.009, -0.002, 13.401], [-6.759, -0.022, 13.6], [-6.673, 3.218, 13.687], [-10.04, -7.986, 13.487], [-10.058, -4.811, 13.563], [-10.094, -1.609, 13.436], [-3.364, 1.585, 13.504], [-3.328, -4.777, 13.428], [-3.36, -1.572, 13.563], [-5.395, 4.851, 13.482], [-12.128, -4.836, 13.652], [-5.421, -8.037, 13.576], [-5.416, 1.566, 13.657], [-5.376, -4.751, 13.405], [-5.402, -1.578, 13.526], [-7.993, -7.949, 13.654], [-8.016, -4.817, 13.557], [-8.046, -1.622, 13.42], [-8.011, -11.25, 13.498], [-7.998, 1.635, 13.586], [-1.287, -1.557, 13.638], [-3.319, 3.198, 14.762], [-10.107, -6.452, 14.84], [-10.038, -3.144, 14.794], [-3.295, 0.051, 14.846], [-3.384, -6.387, 14.72], [-3.398, -3.242, 14.788], [-13.432, 3.185, 16.381], [-14.741, -10.878, 16.974], [-10.858, -6.966, 16.749], [-11.975, -1.82, 17.039], [-16.186, -5.835, 16.893], [-8.668, -5.14, 17.031], [-9.932, 0.007, 16.784], [-12.867, -8.982, 16.378], [-13.86, -3.714, 16.449], [-18.222, -7.748, 17.127], [-12.873, 0.562, 16.313], [-7.199, -0.51, 16.295], [-16.806, -3.125, 16.814], [-11.335, -4.402, 17.099], [-15.446, -8.37, 17.089], [-9.296, -2.581, 16.684], [-10.794, 2.55, 16.675], [-13.489, -6.354, 16.799], [-14.72, -1.298, 16.901], [-12.088, -11.46, 16.885], [-8.905, -1.069, 19.153], [-16.949, -8.744, 19.389], [-12.951, -4.902, 19.304], [-14.209, 0.221, 19.35], [-11.569, -10.001, 19.239], [-10.904, -2.944, 19.402], [-12.234, 2.162, 19.105], [-14.923, -6.79, 19.331], [-9.58, -8.094, 19.254], [-13.58, -11.962, 19.314], [-8.2, -3.609, 19.288], [-9.58, 1.479, 19.262], [-12.242, -7.437, 19.068], [-13.64, -2.362, 19.297], [-17.601, -6.155, 19.358], [-11.579, -0.376, 19.223], [-6.279, -1.722, 19.265], [-15.583, -4.248, 19.031], [-10.233, -5.542, 19.302], [-14.208, -9.371, 19.259], [-9.738, -4.048, 21.691], [-11.08, 1.068, 21.691], [-13.765, -7.885, 21.691], [-15.107, -2.769, 21.691], [-12.422, -13.001, 21.691], [-7.724, -2.13, 21.691], [-15.778, -9.804, 21.691], [-11.751, -5.967, 21.691], [-13.094, -0.851, 21.691], [-17.121, -4.688, 21.691], [-10.409, -1.49, 21.691], [-11.751, 3.626, 21.691], [-14.436, -5.327, 21.691], [-9.066, -6.606, 21.691], [-13.094, -10.443, 21.691], [-13.765, 1.707, 21.691], [-8.395, 0.428, 21.691], [-11.08, -8.525, 21.691], [-12.422, -3.409, 21.691], [-16.45, -7.246, 21.691], [-13.317, 3.199, 24.006], [-14.66, -10.87, 24.006], [-10.633, -7.032, 24.006], [-11.975, -1.917, 24.006], [-16.002, -5.754, 24.006], [-8.619, -5.114, 24.006], [-9.961, 0.002, 24.006], [-12.646, -8.951, 24.006], [-13.988, -3.835, 24.006], [-18.016, -7.672, 24.006], [-12.646, 0.641, 24.006], [-7.277, -0.638, 24.006], [-16.673, -3.196, 24.006], [-11.304, -4.475, 24.006], [-15.331, -8.312, 24.006], [-9.29, -2.556, 24.006], [-10.633, 2.56, 24.006], [-13.317, -6.393, 24.006], [-14.66, -1.277, 24.006], [-11.975, -11.509, 24.006]]}, "structure_relaxed_by_DFT": {"cell_angstrom": [[-6.712, 6.395, 0.0], [-6.712, -12.79, 0.0], [0.0, 0.0, 29.506]], "elements": ["O", "O", "O", "O", "O", "O", "Sn", "Sn", "Sn", "Sn", "Sn", "Sn", "Sn", "Sn", "Sn", "Sn", "Sn", "Sn", "O", "O", "O", "O", "O", "O", "O", "O", "O", "O", "O", "O", "O", "O", "O", "O", "O", "O", "O", "O", "O", "O", "O", "O", "Sn", "Sn", "Sn", "Sn", "Sn", "Sn", "Sn", "Sn", "Sn", "Sn", "Sn", "Sn", "O", "O", "O", "O", "O", "O", "O", "O", "O", "O", "O", "O", "O", "O", "O", "O", "O", "O", "O", "O", "O", "O", "O", "O", "Sn", "Sn", "Sn", "Sn", "Sn", "Sn", "Sn", "Sn", "Sn", "Sn", "Sn", "Sn", "O", "O", "O", "O", "O", "O", "O", "O", "O", "O", "O", "O", "O", "O", "O", "O", "O", "O", "Pt", "Pt", "Pt", "Pt", "Pt", "Pt", "Pt", "Pt", "Pt", "Pt", "Pt", "Pt", "Pt", "Pt", "Pt", "Sn", "Sn", "Sn", "Sn", "Sn", "Pt", "Pt", "Pt", "Pt", "Pt", "Pt", "Pt", "Pt", "Pt", "Pt", "Pt", "Pt", "Pt", "Pt", "Pt", "Sn", "Sn", "Sn", "Sn", "Sn", "Pt", "Pt", "Pt", "Pt", "Pt", "Pt", "Pt", "Pt", "Pt", "Pt", "Pt", "Pt", "Pt", "Pt", "Pt", "Sn", "Sn", "Sn", "Sn", "Sn", "Pt", "Pt", "Pt", "Pt", "Pt", "Pt", "Pt", "Pt", "Pt", "Pt", "Pt", "Pt", "Pt", "Pt", "Pt", "Sn", "Sn", "Sn", "Sn", "Sn"], "positions_angstrom": [[-3.357, 3.197, 5.5], [-10.069, -6.395, 5.5], [-10.069, -3.197, 5.5], [-3.357, 0.0, 5.5], [-3.357, -6.395, 5.5], [-3.357, -3.197, 5.5], [-6.712, -9.592, 6.886], [-6.712, -6.395, 6.886], [-6.712, -3.198, 6.886], [-0.0, -0.0, 6.886], [-6.712, -0.0, 6.886], [-6.712, 3.197, 6.886], [-10.068, -7.994, 6.672], [-10.068, -4.796, 6.672], [-10.068, -1.599, 6.672], [-3.356, 1.599, 6.672], [-3.356, -4.796, 6.672], [-3.356, -1.599, 6.672], [-5.468, 4.796, 6.657], [-12.18, -4.796, 6.657], [-5.468, -7.994, 6.657], [-5.468, 1.598, 6.657], [-5.468, -4.796, 6.657], [-5.468, -1.599, 6.657], [-7.956, -7.994, 6.657], [-7.956, -4.796, 6.657], [-7.956, -1.599, 6.657], [-7.956, -11.191, 6.657], [-7.956, 1.598, 6.657], [-1.244, -1.599, 6.657], [-10.067, -9.592, 8.12], [-10.067, -6.395, 8.12], [-10.067, -3.198, 8.12], [-3.355, -0.0, 8.12], [-10.067, -0.0, 8.12], [-3.355, -3.198, 8.12], [-6.712, -9.592, 8.879], [-6.712, -6.395, 8.879], [-6.712, -3.197, 8.879], [-0.0, 0.0, 8.879], [-6.712, 0.0, 8.879], [-6.712, 3.197, 8.879], [-3.356, 3.197, 10.178], [-10.068, -6.395, 10.178], [-10.068, -3.197, 10.178], [-3.356, 0.0, 10.178], [-3.356, -6.395, 10.178], [-3.356, -3.197, 10.178], [-6.712, -7.994, 10.178], [-6.712, -4.796, 10.178], [-6.712, -1.599, 10.178], [-6.712, -11.191, 10.178], [-6.712, 1.599, 10.178], [-6.712, 4.796, 10.178], [-8.764, -7.994, 10.178], [-8.764, -4.796, 10.178], [-8.764, -1.599, 10.178], [-2.052, 1.599, 10.178], [-8.764, 1.599, 10.178], [-2.052, -1.599, 10.178], [-11.371, -7.994, 10.178], [-11.371, -4.796, 10.178], [-4.66, -7.994, 10.178], [-4.66, 1.599, 10.178], [-4.66, -4.796, 10.178], [-4.66, -1.599, 10.178], [-6.723, -9.6, 11.534], [-6.716, -6.407, 11.508], [-6.718, -3.199, 11.499], [0.012, -0.0, 11.435], [-6.704, 0.014, 11.501], [-6.696, 3.2, 11.536], [-3.345, 3.189, 12.209], [-10.045, -6.383, 12.223], [-10.112, -3.252, 12.201], [-3.359, -0.017, 12.21], [-3.355, -6.395, 12.174], [-3.288, -3.146, 12.201], [-6.74, -9.618, 13.694], [-6.631, -6.37, 13.611], [-6.703, -3.19, 13.63], [0.016, -0.008, 13.412], [-6.751, -0.029, 13.591], [-6.68, 3.212, 13.698], [-10.043, -7.995, 13.48], [-10.048, -4.812, 13.559], [-10.088, -1.61, 13.414], [-3.347, 1.576, 13.485], [-3.324, -4.785, 13.411], [-3.354, -1.58, 13.56], [-5.387, 4.834, 13.461], [-12.111, -4.839, 13.651], [-5.414, -8.036, 13.56], [-5.405, 1.559, 13.698], [-5.372, -4.757, 13.401], [-5.394, -1.579, 13.524], [-7.995, -7.95, 13.705], [-8.006, -4.819, 13.594], [-8.04, -1.621, 13.402], [-8.002, -11.248, 13.469], [-7.995, 1.617, 13.573], [-1.287, -1.566, 13.611], [-3.296, 3.18, 14.739], [-10.095, -6.452, 14.828], [-10.008, -3.134, 14.759], [-3.288, 0.049, 14.816], [-3.385, -6.393, 14.693], [-3.4, -3.264, 14.754], [-13.4, 3.177, 16.393], [-14.701, -10.878, 16.971], [-10.772, -6.998, 16.736], [-11.975, -1.867, 16.957], [-16.128, -5.853, 16.884], [-8.624, -5.119, 17.012], [-9.926, 0.013, 16.756], [-12.83, -8.974, 16.351], [-13.836, -3.769, 16.47], [-18.188, -7.713, 17.025], [-12.83, 0.566, 16.311], [-7.242, -0.549, 16.275], [-16.791, -3.167, 16.786], [-11.3, -4.439, 17.08], [-15.412, -8.382, 17.084], [-9.286, -2.58, 16.65], [-10.757, 2.567, 16.663], [-13.443, -6.381, 16.753], [-14.686, -1.308, 16.816], [-12.088, -11.488, 16.81], [-8.9, -1.069, 19.115], [-16.984, -8.746, 19.344], [-12.948, -4.898, 19.297], [-14.23, 0.214, 19.333], [-11.597, -9.997, 19.193], [-10.926, -2.93, 19.375], [-12.265, 2.143, 19.126], [-14.941, -6.786, 19.323], [-9.62, -8.088, 19.196], [-13.607, -11.961, 19.322], [-8.209, -3.606, 19.291], [-9.613, 1.475, 19.214], [-12.273, -7.445, 19.016], [-13.671, -2.369, 19.259], [-17.612, -6.149, 19.321], [-11.595, -0.387, 19.152], [-6.265, -1.714, 19.175], [-15.6, -4.249, 19.037], [-10.238, -5.533, 19.3], [-14.24, -9.371, 19.283], [-9.76, -4.031, 21.671], [-11.102, 1.085, 21.671], [-13.787, -7.868, 21.671], [-15.129, -2.752, 21.671], [-12.444, -12.984, 21.671], [-7.746, -2.113, 21.671], [-15.8, -9.786, 21.671], [-11.773, -5.95, 21.671], [-13.115, -0.834, 21.671], [-17.142, -4.671, 21.671], [-10.431, -1.473, 21.671], [-11.773, 3.643, 21.671], [-14.458, -5.31, 21.671], [-9.088, -6.589, 21.671], [-13.115, -10.426, 21.671], [-13.786, 1.724, 21.671], [-8.417, 0.445, 21.671], [-11.102, -8.508, 21.671], [-12.444, -3.392, 21.671], [-16.471, -7.228, 21.671], [-13.339, 3.216, 23.986], [-14.682, -10.852, 23.986], [-10.654, -7.015, 23.986], [-11.997, -1.9, 23.986], [-16.024, -5.736, 23.986], [-8.641, -5.097, 23.986], [-9.983, 0.019, 23.986], [-12.668, -8.934, 23.986], [-14.01, -3.818, 23.986], [-18.037, -7.655, 23.986], [-12.668, 0.658, 23.986], [-7.298, -0.621, 23.986], [-16.695, -3.178, 23.986], [-11.326, -4.458, 23.986], [-15.353, -8.294, 23.986], [-9.312, -2.539, 23.986], [-10.654, 2.577, 23.986], [-13.339, -6.376, 23.986], [-14.682, -1.26, 23.986], [-11.997, -11.492, 23.986]]}, "run_times": ["search of a film's placings with PET-MAD (188 atoms): 217 s on 16 vCPUs (AMD EPYC).", "r²SCAN+rVV10 relaxation of a slab, 5 runs (80 to 188 atoms): 68 to 2,185 s each on 16 vCPUs (AMD EPYC, Intel Xeon).", "r²SCAN+rVV10 levels of a slab (188 atoms): 216 s on 16 vCPUs (AMD EPYC)."]}